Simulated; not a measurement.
{"material": "amorphous SiO₂/largely crystalline HfO₂ with an oxide layer of 75% Gd and 25% Li", "family": "dipole layers between amorphous silica and largely crystalline hafnia", "design": {"dopant": "Gd", "codopant": "Li", "share": 25}, "added_cations_1e14_per_cm2": {"Gd": 5.44, "Li": 1.81}, "method": "Learned potentials made this structure. NEP89 quenched the two films, and PET-MAD relaxed them, and then, with every mass set to 25 u, melted the middle of the stack at 5000 K, held it at 3200 K for 4.5 ps, cooled it to 1400 K in 9 ps and then to 100 K, and relaxed it. r²SCAN in VASP at 420 eV (PAW, Γ point, dipole correction) then relaxed it for up to 12 steps, towards 0.12 eV/Å. Atoms tagged 0 stayed where the potentials put them, and those tagged 2 moved as one body. A threshold shift is the vacuum step of a blank, which is the same stack with a layer of HfO₂, less this stack's. The learned potential is poor for open 4f shells, so it melted Y in place of Gd, and only the DFT relaxation tells the two apart. There Gd is trivalent, with its 4f electrons held in the core, so their levels are left out of the gap. Our DFT code has no PAW file of Eu, Gd or Yb with 4f in the core, so VASP calculated these cells. The undoped ones are our DFT code's.", "check_against_measurements": "This method missed its check: for six elements, differences between mean shifts were 0.32 V off, where 0.25 was allowed and predicting no change gives 0.44. That supports a large change's direction, and not its size. The other quantities are unchecked. Measured with Gd alone, in other stacks: about −0.35 V from a cap of unknown dose, though +0.11 V without the gate's silicon overlayer (Caraveo-Frescas et al., Applied Physics Letters, 2012). No measured shift was compared for Li.", "limits": "There is no silicon channel, gate metal or fixed charge, and the layer was put at the interface by hand. The potentials have no explicit long-range electrostatics. PET-MAD's energies favour large dipoles more than r²SCAN's do, so it probably exaggerates differences between layers. The slab's free faces can set its gap. The melt's height is fixed by an assumed volume for each oxide, which the added thickness mostly repeats.", "note": "This is one small glass. Its step scatters from glass to glass by 0.6 to 1.2 V, depending on the layer, so only the mean of many is a prediction. A state's shares are of its weight inside VASP's PAW spheres, and another division would give other shares.", "zero_of_the_shifts": "The blank only adds HfO₂ to HfO₂, which should shift nothing, yet its vacuum step lies 0.26 ± 0.05 V from that of the stack with no layer, for an unknown cause. So the zero of these shifts is unsure by about that much, and those from the blank were mostly more negative than the measured ones.", "threshold_shift_of_all_cells_V": {"mean": -0.629, "standard_error": 0.085, "cells": 126, "mean_from_the_stack_with_no_layer": -0.366}, "r2SCAN": {"vacuum_step_hafnia_less_silica_eV": -1.413, "slab_gap_eV": 4.066, "highest_filled_state_shares": {"O": 0.94, "Si": 0.0, "Hf": 0.03, "Li": 0.0, "Gd": 0.03}, "lowest_empty_state_shares": {"O": 0.15, "Si": 0.0, "Hf": 0.85, "Li": 0.0, "Gd": 0.0}, "threshold_shift_V": 0.311, "largest_force_left_eV_per_angstrom": 0.146, "dopants": {"Gd": {"effective_coordination_number": 5.04, "oxygen_bond_angstrom": 2.29, "share_of_its_oxygens_on_Si": 0.6, "share_of_its_oxygens_on_Hf": 0.35}, "Li": {"effective_coordination_number": 3.85, "oxygen_bond_angstrom": 2.01, "share_of_its_oxygens_on_Si": 0.67, "share_of_its_oxygens_on_Hf": 0.33}}, "Si_O_Si_bridges": 42, "oxygens_on_one_Si": 12, "O_O_bonds": 0}, "structure_from_the_learned_potentials": {"cell_angstrom": [10.5, 10.5, 29.0], "elements": "O Si O Si O O Si Si O Si O Si O O O O Si O O O O Si Si O O O Si O O O O O Si O O O O Si O O O O Si O O Si Si Si O O O Si O O Si O O O O O O Si Si O O O O O Si Si Si Si O O O O O Hf O Hf O Hf O O O O Hf O O O Hf O O O Hf Hf O O O O O Hf O O O Hf O O O O O Hf Hf Hf Hf Hf Hf O O Hf O O O O Hf Hf O Hf O O Hf O Hf O O O O Hf Hf Hf O O O O Li O Li O Gd O O O O Gd Gd Gd Gd O O O O Gd", "tags": "110001111000001110101000011001101010100010010100000011001001111111111100121211121111221212211211111221221222122112122122212212122222111122121211111111111111111111", "positions_angstrom": [[2.705, 1.225, 14.105], [8.592, 10.448, 14.861], [5.775, 4.204, 5.656], [0.482, 7.724, 6.299], [7.397, 4.171, 7.665], [2.782, 3.396, 9.96], [5.711, 10.378, 10.85], [3.799, 7.265, 12.144], [7.084, 0.347, 14.469], [7.151, 4.893, 6.219], [1.87, 5.605, 8.534], [2.647, 4.184, 8.545], [4.549, 8.046, 6.557], [10.038, 4.964, 7.53], [7.017, 2.665, 9.767], [6.802, 5.098, 10.468], [5.508, 5.909, 9.984], [0.224, 9.252, 5.754], [7.513, 7.896, 10.123], [6.677, 8.81, 7.67], [7.334, 3.268, 12.44], [1.114, 0.074, 6.207], [10.056, 5.0, 5.899], [2.691, 8.866, 8.46], [0.391, 0.531, 7.575], [9.875, 5.351, 12.824], [2.933, 4.483, 11.333], [0.072, 7.45, 7.874], [1.223, 1.496, 5.426], [10.157, 6.097, 10.061], [0.978, 1.495, 12.032], [8.544, 4.627, 5.395], [3.033, 9.261, 9.965], [0.797, 4.043, 5.419], [3.119, 3.182, 12.369], [3.434, 2.932, 5.71], [6.945, 10.41, 9.799], [5.918, 7.465, 7.188], [4.088, 4.281, 7.809], [10.306, 6.548, 5.417], [4.0, 8.197, 13.44], [8.363, 1.619, 7.76], [0.286, 5.98, 8.555], [1.32, 4.733, 11.322], [2.669, 10.062, 6.26], [7.554, 3.692, 10.923], [9.507, 0.617, 8.383], [7.537, 9.067, 9.015], [5.611, 6.534, 8.48], [2.092, 7.518, 6.247], [8.942, 9.605, 8.487], [4.738, 3.371, 6.613], [9.438, 9.473, 13.918], [10.082, 1.01, 9.872], [7.131, 2.637, 8.15], [1.788, 3.089, 7.672], [9.202, 3.829, 10.79], [5.706, 2.26, 7.383], [6.842, 6.506, 6.251], [5.005, 0.973, 11.743], [4.604, 9.614, 9.939], [0.647, 0.328, 10.923], [6.899, 7.874, 11.653], [4.094, 5.249, 10.288], [3.279, 5.78, 12.48], [2.884, 8.012, 11.013], [5.4, 7.072, 11.312], [2.206, 0.113, 10.319], [1.967, 2.268, 13.096], [10.248, 4.977, 11.286], [1.808, 2.898, 6.035], [3.081, 8.616, 6.895], [0.304, 0.55, 17.932], [2.005, 9.131, 23.601], [1.965, 2.922, 19.449], [5.505, 9.129, 23.597], [4.07, 5.644, 18.058], [0.247, 6.861, 19.391], [8.745, 8.144, 19.374], [3.756, 2.732, 23.163], [7.113, 3.017, 17.88], [3.738, 1.767, 19.455], [8.99, 0.454, 19.913], [7.144, 0.04, 18.04], [3.758, 4.201, 21.773], [7.257, 4.2, 21.782], [5.561, 4.254, 18.432], [2.014, 6.688, 23.546], [9.0, 5.614, 19.915], [0.255, 4.204, 21.785], [7.254, 2.727, 23.168], [3.511, 8.287, 17.774], [5.439, 0.366, 19.871], [9.004, 6.687, 23.553], [3.755, 7.022, 19.439], [0.341, 1.797, 19.548], [4.965, 9.37, 15.86], [5.662, 8.071, 19.092], [2.022, 5.615, 19.758], [2.009, 3.88, 23.593], [7.259, 1.475, 21.582], [5.232, 9.648, 17.794], [3.763, 6.729, 21.587], [0.247, 1.478, 21.587], [0.23, 8.377, 17.959], [5.508, 5.318, 22.07], [0.253, 9.45, 21.788], [7.258, 6.728, 21.591], [9.117, 4.322, 15.748], [3.754, 9.449, 21.781], [9.003, 3.878, 23.601], [8.852, 4.393, 17.755], [2.285, 4.496, 17.878], [3.756, 7.98, 23.174], [1.935, 9.555, 18.254], [0.255, 7.983, 23.181], [9.005, 5.319, 22.077], [2.003, 0.356, 19.947], [5.506, 1.435, 23.533], [7.255, 7.98, 23.177], [3.754, 1.474, 21.582], [9.319, 2.93, 19.061], [7.257, 9.447, 21.783], [5.506, 6.685, 23.547], [9.119, 9.735, 18.2], [0.254, 2.731, 23.171], [0.137, 5.488, 17.858], [5.506, 0.063, 22.064], [0.257, 6.73, 21.596], [9.003, 9.131, 23.605], [2.003, 0.067, 22.07], [5.502, 3.877, 23.594], [7.258, 6.839, 19.533], [1.76, 9.646, 16.154], [2.379, 5.788, 16.236], [7.204, 5.617, 17.908], [2.003, 1.439, 23.538], [9.003, 0.067, 22.071], [7.147, 1.579, 19.408], [2.008, 5.32, 22.071], [9.475, 1.354, 14.977], [9.001, 1.436, 23.544], [5.512, 2.862, 19.877], [5.568, 5.6, 20.025], [3.488, 1.792, 10.786], [0.183, 9.393, 11.402], [0.024, 8.701, 15.626], [0.866, 7.312, 14.531], [8.981, 3.201, 13.839], [0.878, 3.143, 13.972], [6.266, 9.335, 12.045], [8.829, 9.625, 16.271], [7.888, 7.29, 12.682], [1.107, 1.328, 15.756], [5.091, 10.366, 13.9], [10.045, 7.851, 12.78], [0.683, 5.16, 15.131], [3.642, 0.397, 17.953], [1.978, 8.097, 19.738], [3.943, 3.155, 17.872], [1.257, 3.255, 16.702], [2.901, 7.86, 15.511]]}, "structure_after_r2SCAN": {"cell_angstrom": [10.5, 10.5, 29.0], "elements": "O Si O Si O O Si Si O Si O Si O O O O Si O O O O Si Si O O O Si O O O O O Si O O O O Si O O O O Si O O Si Si Si O O O Si O O Si O O O O O O Si Si O O O O O Si Si Si Si O O O O O Hf O Hf O Hf O O O O Hf O O O Hf O O O Hf Hf O O O O O Hf O O O Hf O O O O O Hf Hf Hf Hf Hf Hf O O Hf O O O O Hf Hf O Hf O O Hf O Hf O O O O Hf Hf Hf O O O O Li O Li O Gd O O O O Gd Gd Gd Gd O O O O Gd", "tags": "110001111000001110101000011001101010100010010100000011001001111111111100121211121111221212211211111221221222122112122122212212122222111122121211111111111111111111", "positions_angstrom": [[2.703, 1.388, 14.036], [8.4, 10.717, 14.715], [5.775, 4.204, 5.656], [0.482, 7.724, 6.299], [7.397, 4.171, 7.665], [2.741, 3.456, 9.978], [5.694, 10.469, 10.765], [3.724, 7.396, 12.126], [6.944, 0.765, 14.302], [7.151, 4.893, 6.219], [1.87, 5.605, 8.534], [2.647, 4.184, 8.545], [4.549, 8.046, 6.557], [10.038, 4.964, 7.53], [7.007, 2.702, 9.763], [6.776, 5.176, 10.441], [5.468, 5.973, 9.994], [0.224, 9.252, 5.754], [7.488, 7.952, 10.182], [6.677, 8.81, 7.67], [7.064, 3.38, 12.419], [1.114, 0.074, 6.207], [10.056, 5.0, 5.899], [2.691, 8.866, 8.46], [0.391, 0.531, 7.575], [9.812, 5.525, 12.796], [2.89, 4.596, 11.324], [0.072, 7.45, 7.874], [1.223, 1.496, 5.426], [10.086, 6.084, 10.025], [1.031, 1.64, 11.943], [8.544, 4.627, 5.395], [3.026, 9.35, 9.928], [0.797, 4.043, 5.419], [3.14, 3.337, 12.377], [3.434, 2.932, 5.71], [6.949, 10.446, 9.745], [5.918, 7.465, 7.188], [4.088, 4.281, 7.809], [10.306, 6.548, 5.417], [3.927, 8.353, 13.396], [8.363, 1.619, 7.76], [0.286, 5.98, 8.555], [1.257, 4.771, 11.321], [2.669, 10.062, 6.26], [7.442, 3.753, 10.926], [9.507, 0.617, 8.383], [7.537, 9.067, 9.015], [5.611, 6.534, 8.48], [2.092, 7.518, 6.247], [8.942, 9.605, 8.487], [4.738, 3.371, 6.613], [9.193, 9.752, 13.722], [10.072, 1.1, 9.844], [7.131, 2.637, 8.15], [1.788, 3.089, 7.672], [9.11, 3.855, 10.962], [5.706, 2.26, 7.383], [6.842, 6.506, 6.251], [4.973, 1.127, 11.56], [4.604, 9.652, 9.883], [0.685, 0.461, 10.865], [6.79, 7.976, 11.686], [4.061, 5.305, 10.283], [3.178, 5.921, 12.442], [2.826, 8.135, 10.992], [5.322, 7.158, 11.3], [2.228, 0.23, 10.233], [1.95, 2.435, 13.038], [10.193, 5.038, 11.297], [1.808, 2.898, 6.035], [3.081, 8.616, 6.895], [-0.008, 0.91, 17.76], [1.682, 9.593, 23.378], [1.653, 3.327, 19.304], [5.182, 9.591, 23.374], [3.756, 6.058, 17.901], [-0.078, 7.262, 19.195], [8.413, 8.552, 19.167], [3.433, 3.193, 22.94], [6.797, 3.44, 17.666], [3.425, 2.192, 19.253], [8.688, 0.867, 19.717], [6.857, 0.487, 17.86], [3.435, 4.663, 21.549], [6.934, 4.662, 21.558], [5.245, 4.673, 18.226], [1.691, 7.15, 23.323], [8.672, 6.031, 19.711], [-0.068, 4.666, 21.562], [6.932, 3.189, 22.945], [3.241, 8.721, 17.659], [5.11, 0.802, 19.649], [8.682, 7.149, 23.33], [3.461, 7.436, 19.258], [0.025, 2.204, 19.332], [4.768, 9.768, 15.781], [5.365, 8.492, 18.942], [1.699, 6.029, 19.581], [1.686, 4.341, 23.37], [6.936, 1.936, 21.359], [4.928, 10.091, 17.696], [3.44, 7.191, 21.364], [-0.076, 1.94, 21.364], [-0.079, 8.77, 17.812], [5.185, 5.78, 21.846], [-0.07, 9.911, 21.564], [6.935, 7.189, 21.368], [8.825, 4.588, 15.629], [3.431, 9.911, 21.558], [8.68, 4.34, 23.378], [8.532, 4.787, 17.599], [1.969, 4.881, 17.762], [3.434, 8.442, 22.951], [1.626, 9.927, 18.11], [-0.068, 8.444, 22.958], [8.682, 5.781, 21.854], [1.673, 0.778, 19.754], [5.183, 1.897, 23.31], [6.932, 8.441, 22.954], [3.431, 1.936, 21.358], [8.948, 3.308, 18.904], [6.934, 9.908, 21.56], [5.184, 7.147, 23.324], [8.801, 10.13, 18.017], [-0.069, 3.193, 22.948], [-0.176, 5.88, 17.686], [5.183, 0.525, 21.841], [-0.066, 7.192, 21.372], [8.68, 9.592, 23.382], [1.681, 0.528, 21.847], [5.18, 4.339, 23.371], [6.939, 7.252, 19.321], [1.482, 9.927, 16.032], [2.133, 6.07, 16.093], [6.898, 6.024, 17.707], [1.68, 1.901, 23.315], [8.68, 0.528, 21.848], [6.877, 2.036, 19.186], [1.685, 5.782, 21.848], [9.356, 1.566, 14.914], [8.678, 1.898, 23.321], [5.212, 3.282, 19.651], [5.268, 6.017, 19.815], [3.444, 1.877, 10.72], [0.239, 9.529, 11.358], [-0.212, 8.969, 15.57], [0.654, 7.603, 14.452], [8.74, 3.365, 13.771], [0.836, 3.285, 13.9], [6.185, 9.459, 12.009], [8.508, 9.85, 16.108], [7.724, 7.375, 12.757], [0.99, 1.639, 15.67], [4.921, 10.699, 13.799], [9.898, 8.05, 12.695], [0.435, 5.398, 14.994], [3.29, 0.827, 17.757], [1.667, 8.486, 19.564], [3.621, 3.57, 17.693], [0.91, 3.607, 16.655], [2.693, 8.15, 15.396]]}, "run_times": ["melt and quench of 2 cells with the learned potential PET-MAD, 64 runs (162 atoms): 2,185 to 7,418 s each on 4 vCPUs (AMD EPYC, Intel Xeon).", "r²SCAN relaxation in VASP, 126 runs (162 atoms): 1,263 to 5,955 s each on 16 vCPUs (AMD EPYC, Intel Xeon).", "HSE06 single point in VASP, 4 runs (162 atoms): 1,555 to 2,656 s each on 16 vCPUs (AMD EPYC)."]}